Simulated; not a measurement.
{"formula": "Zr5Rh6Zn", "space_group": "Immm", "property": "orbital make-up of the electronic states", "method": {"name": "r²SCAN, with Löwdin's projections of the states", "program": "our DFT code", "known_error": "In our tests on 61 crystals, our DFT code and VASP agreed within 0.05 eV on a centre and 1 point on a share nine times in ten, but another choice of orbitals often changes a share by 10 to 60% of itself, and typically moves a centre by 0.1 eV, or by 0.3 for an early metal's d and 0.7 for a metal's p."}, "notes": ["Our DFT code projects the states on free atoms' orbitals, made orthogonal by Löwdin's method, and our own script averages over energy, so counts and shares are approximate.", "A shell's centre is the mean energy of the middle 80% of its filled states, over all its element's atoms, and its marks are the means around their 10% and 90% points. Its count includes its share of the bonds, so a formally empty shell has one too.", "In our tests against measurement (in arXiv:1505.05245 and arXiv:2007.11150), r²SCAN put the d states of Zn and Cd 1.6 to 3.2 eV too high.", "Energies are from the Fermi level, and states are counted down to −12 eV, or −17 for Zr 4d and Zn 3d. A shell may have gaps between its marks, so its centre is a mean and needn't be a level. Weight in a distant band can pull a mark far out, and the centre too.", "Densities of states are of both spins, and are converged to about 5%, except beside narrow peaks and in dips. Those at the Fermi level are averaged over about 0.1 eV, so beside a steep edge they take in its tail.", "The rest of the states lies in shells that aren't named, such as most elements' outer s, or in no orbital, as between the atoms. Most metals' empty p shells aren't projected on, so their neighbours' counts and shares take in part of that weight."], "structure": {"cell": {"a": 4.646, "b": 6.274, "c": 13.981}, "sites": [["Zr", "2a", 0, 0, 0], ["Zr", "4i", 0, 0, 0.3437], ["Zr", "4j", 0.5, 0, 0.1694], ["Rh", "4h", 0, 0.2574, 0.5], ["Rh", "8l", 0, 0.2477, 0.1662], ["Zn", "2d", 0.5, 0, 0.5]], "relaxed_in": "r²SCAN", "starting_structure": "a calculated one from the Alexandria database"}, "values": {"filled_shells": {"Zr 4d": {"electrons_per_atom": 2.9, "centre_eV": -3.18, "lower_mark_eV": -4.9, "upper_mark_eV": -0.6}, "Rh 4d": {"electrons_per_atom": 8.4, "centre_eV": -3.2, "lower_mark_eV": -4.6, "upper_mark_eV": -1.6}, "Zn 3d": {"electrons_per_atom": 10.0, "centre_eV": -7.35, "lower_mark_eV": -7.4, "upper_mark_eV": -7.2}}, "states_at_the_fermi_level_per_eV_per_atom": 0.71, "mean_states_per_eV_per_atom_in_ranges_from_the_fermi_level": {"−1.5 to 0 eV": 0.46, "−0.3 to 0 eV": 0.7, "0 to 0.3 eV": 0.79, "0 to 1.5 eV": 1.02}, "shares_at_the_fermi_level_percent": {"Zr 4d": 43, "Rh 4d": 40, "the rest": 17}, "states_at_the_fermi_level_per_eV_per_atom_of_its_element": {"Zr 4d": 0.73, "Rh 4d": 0.57, "Zn 3d": 0.007}}, "ground_state": {"method": "r²SCAN", "program": "our DFT code", "energy_above_hull_meV_per_atom": 76, "magnetic_order": "none"}, "notes_on_the_results": {"notes": ["Within 1.5 eV of the Fermi level the density of states, per eV and atom and averaged over about 0.1 eV, is highest (1.19) at +1.05 eV. Within 1.5 eV of the Fermi level it is lowest (0.24) at −0.80 eV."]}, "run_times": {"this_property": ["Our DFT code, r²SCAN single point with density of states (12 atoms, 8×8×8 k-mesh, 15×15×15 k-mesh for the density of states): 50 s on 16 vCPUs (AMD EPYC)."]}}